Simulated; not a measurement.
{"formula": "Sn4GeTe4Se", "space_group": "R3m", "property": "Seebeck coefficient against doping and temperature", "of": {"carriers": "holes"}, "method": {"name": "Boltzmann equation at a constant relaxation time, on HSE06's bands with spin–orbit coupling, as our own script fitted them to its levels and r²SCAN's", "program": "The DFT code and BoltzTraP2 26.3.1", "known_error": "In our tests on five undoped semimetals at 300 K, it had the wrong sign in two, and missed the measured coefficients by 8 to 79 μV/K, while it gave another, Fe₂VAl, a false gap of about 1 eV. In later tests with the DFT code on ScAs and WSi₂, whose bands overlap by over 1 eV, it had the right signs, and missed their small coefficients by up to 7 μV/K. In our tests on 16 doped crystals with gaps under 1 eV in r²SCAN, it missed 66 measured coefficients by 20 μV/K in the median, and nine in ten by under 70. Our checks add no k-points between the lines that a note describes, so a value can occasionally be off by several times what they show, above all where many bands cross near an edge, as in a supercell."}, "notes": ["Each mass is that of one parabolic band with as many holes and the same conductivity or Seebeck coefficient. Those are of the holes alone, and count the undoped crystal's own among them.", "The values without an axis are for grains of all orientations side by side.", "While one sign of carrier conducts, the coefficient depends on how the relaxation time changes with energy, and not on its length. The second set of values has scattering in proportion to the density of states, which in doped crystals missed measurements by more, nearly always falling short, and sometimes had the wrong sign.", "Doping only moves the Fermi level in the static crystal's bands, which is crude at 10²¹ per cm³. Phonon drag and polarons are left out, and whether the crystal can be so doped or so heated isn't calculated.", "The remaining notes are on the crystal's structure and ground state.", "The ground state's two gaps alone don't show whether spin–orbit coupling has inverted the bands.", "With spin–orbit coupling a gap in r²SCAN+rVV10 is usually too narrow, unless the bands are inverted, so it needn't be nearer the real one than the gap without."], "caution": "Some of these results are doubtful; see the notes after them.", "values": {"net_doping_per_cm3": [1e+18, 1e+19, 1e+20, 1e+21], "seebeck_coefficient_microvolt_per_K": {"300 K": [286, 137, 67, null], "600 K": [-11, 174, 137, null], "900 K": [-30, 63, 190, null]}, "seebeck_coefficient_with_scattering_by_density_of_states_microvolt_per_K": {"300 K": [264, 105, 6, null], "600 K": [70, 134, 31, null], "900 K": [51, 81, 63, null]}, "seebeck_coefficient_by_axis_microvolt_per_K": {"a": {"300 K": [301, 140, 57, null], "600 K": [56, 186, 122, null], "900 K": [15, 96, 178, null]}, "c": {"300 K": [150, 110, 123, null], "600 K": [-237, 86, 203, null], "900 K": [-158, -54, 241, null]}}, "conductivity_over_relaxation_time_1e18_per_ohm_m_s": {"300 K": [0.17, 1.5, 10, null], "600 K": [0.85, 1.4, 10, null], "900 K": [2.8, 3.0, 11, null]}, "conductivity_over_relaxation_time_by_axis_1e18_per_ohm_m_s": {"a": {"300 K": [0.23, 2.0, 13, null], "600 K": [0.99, 1.9, 13, null], "900 K": [3.1, 3.5, 13, null]}, "c": {"300 K": [0.052, 0.33, 4.7, null], "600 K": [0.58, 0.5, 5.4, null], "900 K": [2.2, 1.9, 6.3, null]}}, "undoped_seebeck_coefficient_microvolt_per_K": {"300 K": null, "600 K": -55, "900 K": -40}, "undoped_seebeck_coefficient_with_scattering_by_density_of_states_microvolt_per_K": {"300 K": null, "600 K": 45, "900 K": 47}, "undoped_seebeck_coefficient_by_axis_microvolt_per_K": {"a": {"300 K": null, "600 K": 15, "900 K": 4}, "c": {"300 K": -332, "600 K": -262, "900 K": -168}}, "undoped_conductivity_over_relaxation_time_1e18_per_ohm_m_s": {"300 K": 0.069, "600 K": 0.85, "900 K": 2.8}, "undoped_conductivity_over_relaxation_time_by_axis_1e18_per_ohm_m_s": {"a": {"300 K": 0.077, "600 K": 0.96, "900 K": 3.1}, "c": {"300 K": 0.052, "600 K": 0.64, "900 K": 2.2}}, "undoped_carriers_of_each_sign_per_cm3": {"300 K": 2.1e+17, "600 K": 3.2e+18, "900 K": 1.2e+19}, "fermi_level_below_the_valence_band_top_eV": {"300 K": [-0.04, 0.03, 0.22, null], "600 K": [-0.07, 0.0, 0.19, null], "900 K": [-0.06, -0.03, 0.15, null]}, "conductivity_mass_in_electron_masses": {"300 K": [0.18, 0.19, 0.28, null], "600 K": [0.22, 0.23, 0.28, null], "900 K": [0.25, 0.25, 0.27, null]}, "seebeck_mass_in_electron_masses": {"300 K": [0.27, 0.25, 0.5, null], "600 K": [0.3, 0.31, 0.58, null], "900 K": [0.47, 0.48, 0.68, null]}, "highest_power_factor_over_relaxation_time_1e10_W_per_m_K2_s": {"300 K": 15, "600 K": 45, "900 K": 78}, "doping_at_that_power_factor_per_cm3": {"300 K": 5e+20, "600 K": 5e+20, "900 K": 6e+20}, "seebeck_coefficient_at_that_power_factor_microvolt_per_K": {"300 K": 52, "600 K": 90, "900 K": 114}, "with_a_coefficient_of_at_least_100_microvolt_per_K": {"highest_power_factor_over_relaxation_time_1e10_W_per_m_K2_s": {"300 K": 2.8, "600 K": 43}, "doping_at_that_power_factor_per_cm3": {"300 K": 7e+18, "600 K": 4e+20}, "seebeck_coefficient_at_that_power_factor_microvolt_per_K": {"300 K": 166, "600 K": 101}}, "gap_of_these_bands_eV": 0.17}, "structure": {"cell": {"a": 4.357, "c": 54.724}, "sites": [["Sn", "3a", 0, 0, 0], ["Sn", "3a", 0, 0, 0.1933], ["Sn", "3a", 0, 0, 0.4033], ["Sn", "3a", 0, 0, 0.5966], ["Ge", "3a", 0, 0, 0.8021], ["Te", "3a", 0, 0, 0.1089], ["Te", "3a", 0, 0, 0.3023], ["Te", "3a", 0, 0, 0.7056], ["Te", "3a", 0, 0, 0.899], ["Se", "3a", 0, 0, 0.501]], "relaxed_in": "r²SCAN+rVV10", "starting_structure": "a calculated one from the Materials Project"}, "ground_state": {"method": "r²SCAN+rVV10", "program": "dft", "energy_above_hull_meV_per_atom": 28, "magnetic_order": "none"}, "notes_on_the_results": {"notes": ["The bands are r²SCAN's, corrected by a fit to HSE06's own levels at 46 k-points. Near the edges the fit misses a point that is left out of it by about 8 meV, on average.", "The bands have a gap of 0.17 eV, against a gap of 0.11 eV in r²SCAN with spin–orbit coupling. HSE06 was made self-consistent on a thin k-mesh, which can widen a narrow gap by about 0.05 eV.", "The sums count the calculated bands' states within 1.2 eV of the band edges, with BoltzTraP2's limit on the Fermi function's argument (fd._FD_XMAX) set to 60. For the second set, our script finds the mean squared velocity at each energy in bins of 0.005 meV, on up to eight randomly shifted k-meshes.", "BoltzTraP2 interpolated the bands from 2,556 k-points that symmetry leaves distinct, and misses further points near the edges by about 2 meV. The crystal's lattice planes lie up to 18.2 Å apart, so each k-point near a band edge was put on a line of 16 across the zone, at right angles to those planes. As a check, the sums were repeated with lines of half as many, and with a Fourier series that is smoother from one line to the next, and on a coarser mesh of the interpolated bands, each time with other random shifts. That changes the given tables of Seebeck coefficients and conductivities by 5% or less, with a coefficient's size taken as at least 86 μV/K and at most 500. Any that it changes by over 5%, or doesn't give, is null, as is an axis's coefficient wherever its conductivity is. So is any mass or power factor that rests on one, or itself changes by over 10%, or whose best doping isn't settled.", "The undoped crystal's own electrons and holes change the coefficient by 10 μV/K or more up to 10¹⁸ per cm³ at 300 K, up to 10¹⁹ at 600 K and up to 10¹⁹ at 900 K, and the second set's often at heavier doping and lower temperature too. Those values, of which some even have their sign reversed, hang on the gap, and on giving electrons and holes the same relaxation time.", "The undoped values hang on the gap, and the coefficient above all on the assumption that electrons and holes have the same relaxation time. At 600 and 900 K the two sets disagree even in its sign, so the bands alone don't settle it.", "A Seebeck coefficient is also null where the Fermi level would lie over 0.5 eV beyond the gap, which wasn't calculated.", "The highest power factor is sought among the dopings of 10¹⁷ to 10²¹ per cm³ that give the coefficient the carriers' own sign, and leave the Fermi level within 0.5 eV of the gap. At 300 and 600 K its coefficient is under 100 μV/K in size, so the carriers' own conduction of heat would leave a poor thermoelectric.", "The remaining notes are on the crystal's structure and ground state.", "In r²SCAN+rVV10, a gap as narrow as this crystal's is often half the real one, or less."]}, "run_times": {"this_property": ["r²SCAN single point, 2 runs (10 atoms): 11 s (49 k-points) and 20 s (169 k-points) on 4 vCPUs (AMD EPYC).", "r²SCAN single point with band energies, 4 runs (10 atoms, 100 k-points): from 19 s (bands at 12 k-points) to 38 s (bands at 56 k-points) on 4 vCPUs (AMD EPYC), summing to 1.9 min.", "r²SCAN+SOC single point with band energies, 10 runs (10 atoms, 100 k-points): from 12 s (bands at 4 k-points) to 65 s (bands at 83 k-points) on 16 vCPUs, summing to 6.6 min.", "Gaussian-process model of a hybrid's correction to the bands, 4 runs: 3 to 4 s each on 4 vCPUs (Intel Xeon), summing to 14 s.", "HSE06+SOC single point with band energies, 4 runs (10 atoms, 16 k-points, light settings): from 4.2 min to 5.8 min (both of those: bands at 9 k-points) on 16 vCPUs (AMD EPYC), summing to 20 min.", "r²SCAN+SOC single point with band energies, 21 runs (10 atoms, 100 k-points): from 73 s to 5.8 min (both of those: bands at 101 k-points) on 16 vCPUs (Intel Xeon), summing to 53 min.", "BoltzTraP2, band interpolation and Boltzmann transport, 4 runs (10 atoms, 18 bands): from 80 s (1,288 irreducible k-points) to 2.2 min (2,556 irreducible k-points) on 4 vCPUs (AMD EPYC), summing to 7.2 min.", "Together these used 22 vCPU-hours."]}}